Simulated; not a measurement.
{"formula": "La3IrAs", "space_group": "Cmcm", "property": "Mössbauer parameters", "of": {"nucleus": "193Ir"}, "method": {"name": "r²SCAN+rVV10", "program": "dft", "known_error": "These runs use the DFT code's usual PAW data, as the ground state did."}, "notes": ["The hyperfine field rests on the calculated magnetic order, leaves out its orbital and dipolar parts, which can be as large, and isn't given as a value. It has hardly been tested at this nucleus, and may be several times off.", "Spin–orbit coupling is left out, which can move the gradients at and beside Ir. In our tests it moved some heavy elements' by next to nothing, and Bi's in Bi₂Se₃ by over half.", "The gradients are those of the magnetic state, whose order, uneven filling of the orbitals or slight distortion can give a site a gradient or an asymmetry that the structure's symmetry forbids."], "caution": "The crystal's structure or ground state is in some doubt; see the notes after the results.", "values": {"sites": {"Ir": {"isomer_shift_mm_per_s": 3.8, "quadrupole_splitting_mm_per_s": -1.51, "Vzz_1e21_V_per_m2": -9.35, "asymmetry": 0.55, "Vzz_axis": "at 78° to its shortest bond (to La)", "contact_hyperfine_field_T": null}}}, "structure": {"cell": {"a": 4.236, "b": 13.087, "c": 10.538}, "sites": [["La", "4c", 0, 0.0776, 0.25], ["La", "8f", 0, 0.3567, 0.0583], ["Ir", "4a", 0, 0, 0], ["As", "4c", 0, 0.7505, 0.25]], "relaxed_in": "r²SCAN+rVV10", "starting_structure": "a calculated one from the Open Quantum Materials Database"}, "ground_state": {"method": "r²SCAN+rVV10", "program": "dft", "energy_above_hull_meV_per_atom": 112, "magnetic_order": "ferromagnetic", "kind_of_order_is_decided_in_this_method": false}, "notes_on_the_results": {"notes": ["The parameters are for atoms at rest. Velocities are for the γ ray of 73 keV. The splitting has the sign of eQVzz, for the ground level's tabulated quadrupole moment Q of +751 mb (Stone, IAEA, INDC(NDS)-0833, 2021).", "At Ir the calculation gives a contact hyperfine field of +7.0 T, counted as positive along the crystal's net spin moment.", "By Löwdin's projections in the DFT code, Ir's d orbitals hold 8.08 electrons, and dxy + dx²−y² − (dxz + dyz)/2 − dz² is −0.02, with z along the axis of Vzz. These counts move charge from anions to cations, so they compare only between sites with like neighbours, and to about 0.03 electron. A positive imbalance makes Vzz more positive, but uneven p orbitals, which aren't counted, often outweigh it.", "The isomer shift is against Ir metal, from the density at the nucleus by a straight line that is fitted to the measured shifts of 7 sites. So few sites make the known error itself unsure, and five of them are complex ions, which we calculated in salts of our own choice.", "The remaining notes are on the crystal's structure and ground state.", "The magnetic order is undecided, since no order with opposed spins was tried. DFT often gives a metal weak moments that the real one lacks, so this one's may not be real."]}, "run_times": {"this_property": ["r²SCAN+rVV10 single point with electric field gradients (10 atoms, 1,500 k-points, spin-polarised): 3.8 min on 16 vCPUs (Intel Xeon).", "r²SCAN+rVV10 single point with electric field gradients on a coarser k-mesh as a check (10 atoms, 600 k-points, spin-polarised): 2.2 min on 16 vCPUs (Intel Xeon).", "r²SCAN+rVV10 single point, 2 runs (10 atoms, 288 k-points, spin-polarised): 77 s to 1.7 min each on 16 vCPUs (Intel Xeon).", "Together these used 2.4 vCPU-hours."]}}